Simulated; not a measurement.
{"formula": "RbCuF5", "space_group": "P4/mmm", "property": "band gap", "method": {"name": "HSE06, without phonons or spin–orbit coupling", "program": "dft", "known_error": "In our tests on 44 magnetic insulators of 3d metals, HSE06 missed the measured gap, mostly an edge of absorption, by 0.7 eV on average, and was usually too wide."}, "notes": ["Whether the gap is direct is judged in the zone of the magnetic cell, which is twice as large as the crystal's primitive cell and folds its bands.", "The remaining notes are on the crystal's structure and ground state.", "r²SCAN can choose the wrong magnetic order, or give one to a crystal that really has none."], "values": {"band_gap_eV": 2.41, "gap_type": "indirect", "least_direct_gap_eV": 2.56, "sizes_of_the_largest_moments_within_atomic_spheres_μB": {"Cu": 0.58}}, "structure": {"cell": {"a": 5.45, "c": 3.869}, "sites": [["Rb", "1a", 0, 0, 0], ["Cu", "1d", 0.5, 0.5, 0.5], ["F", "1c", 0.5, 0.5, 0], ["F", "4k", 0.2718, 0.2718, 0.5]], "relaxed_in": "r²SCAN", "starting_structure": "a calculated one from the Alexandria database"}, "ground_state": {"method": "r²SCAN", "program": "dft", "energy_above_hull_meV_per_atom": 21, "band_gap_eV": 0.8, "magnetic_order": "antiferromagnetic"}, "run_times": {"this_property": ["HSE06 single point with band energies (14 atoms, 3×3×3 k-mesh, bands at 5 k-points, spin-polarised): 40 s on 16 vCPUs (Intel Xeon)."]}}